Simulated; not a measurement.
{"formula": "VNiPd14", "space_group": "P4/mmm", "property": "Bader charges", "method": {"name": "r²SCAN, with Bader's analysis of the density", "program": "our DFT code", "known_error": "In our tests on over 100 crystals, our DFT code's and VASP's mean charges of an element differed by 0.01 e in the median, and by about 0.3 e at most, in perchlorates, where our DFT code's match a calculation with all the electrons."}, "notes": ["Sites are numbered by element in the order of the structure's list, and are given only where an element's atoms differ by 0.05 e or more.", "A Bader charge is not an oxidation state: in a salt it's usually smaller, and in an alloy it also counts how the atoms share the space.", "Our own script averages the atoms' charges, and gives any maximum of the density on a bond between two like atoms of a non-metal or metalloid to those atoms.", "Electrons between the atoms, as in an electride, count as an atom's unless the density has a maximum there.", "The remaining notes are on the crystal's structure and ground state.", "r²SCAN can give a metal moments that are too large, or that the real one lacks, and can choose the wrong order."], "values": {"mean_charges_e": {"V": 1.32, "Ni": 0.39, "Pd": -0.12}, "charges_of_unlike_sites_e": {"Pd1": -0.02, "Pd2": -0.06, "Pd3": -0.04, "Pd4": -0.2, "Pd5": -0.14}, "mean_basin_volumes_Å3": {"V": 9.8, "Ni": 11.1, "Pd": 15.2}}, "structure": {"cell": {"a": 5.493, "c": 7.742}, "sites": [["V", "1a", 0, 0, 0], ["Ni", "1c", 0.5, 0.5, 0], ["Pd", "1b", 0, 0, 0.5], ["Pd", "1d", 0.5, 0.5, 0.5], ["Pd", "2e", 0, 0.5, 0.5], ["Pd", "2f", 0, 0.5, 0], ["Pd", "8r", 0.2495, 0.2495, 0.241]], "relaxed_in": "r²SCAN", "starting_structure": "a calculated one from the Alexandria database"}, "ground_state": {"method": "r²SCAN", "program": "our DFT code", "energy_above_hull_meV_per_atom": 21, "magnetic_order": "ferrimagnetic"}, "run_times": {"this_property": ["Our DFT code, r²SCAN single point with Bader charges (16 atoms, 864 k-points, spin-polarised): 4.8 min on 16 vCPUs (Intel Xeon)."]}}